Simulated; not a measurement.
{"formula": "BiTa7O19", "space_group": "P-6c2", "property": "vacancy", "of": {"defect": "Bi vacancy", "charge": 0}, "method": {"name": "r²SCAN supercell, relaxed in a fixed cell", "program": "dft", "known_error": "In 25 pure metals the vacancy's energy was 0.3 eV from the measured one on average and up to 1.1 eV off, and five vacancies other than O's in compounds with a gap were 0.2 to 1.1 eV too low; no alloy or metallic compound was checked, and of magnetic compounds only two oxides, whose O vacancies were 0.3 and 0.9 eV too high."}, "notes": ["It is in a supercell of 162 atoms that repeats every 10.8 Å.", "In the compound the chemical potential of Bi is at most its element's, and wherever it is lower, the vacancy costs less by as much.", "Only the neutral defect was calculated, though in a crystal with a gap a charged one may cost less.", "The values leave out spin–orbit coupling.", "The remaining notes are on the crystal's structure and ground state.", "With spin–orbit coupling a gap in r²SCAN is usually too narrow, so it needn't be nearer the real one than the gap without."], "caution": "Some of these results are doubtful; see the notes after them.", "structure": {"cell": {"a": 6.226, "c": 20.055}, "sites": [["Bi", "2a", 0, 0, 0], ["Ta", "2c", "1/3", "2/3", 0], ["Ta", "12l", 0.0266, 0.3341, 0.1564], ["O", "4g", 0, 0, 0.134], ["O", "4h", "1/3", "2/3", 0.1669], ["O", "6k", 0.0437, 0.2922, 0.25], ["O", "12l", 0.0991, 0.3832, 0.0571], ["O", "12l", 0.4209, 0.0875, 0.6537]], "relaxed_in": "r²SCAN", "starting_structure": "a measured one from the Crystallography Open Database"}, "values": {"formation_energy_with_its_atom_put_in_its_element_eV": 7.06, "the_same_with_no_atom_moved_eV": 9.14, "element_as": "rhombohedral Bi (space group R-3m)", "change_of_net_moment_muB": 1.0}, "ground_state": {"method": "r²SCAN", "program": "dft", "energy_above_hull_meV_per_atom": 0, "magnetic_order": "none"}, "notes_on_the_results": {"notes": ["Relaxing moves the nearest atoms: 8 O by between 0.23 Å inwards and 0.20 Å outwards. That counts only the distance from the site, and the whole move is up to 0.65 Å. The only distance that shortens by 0.4 Å or more, to under 3.6 Å, is O–O, from 2.56 to 1.33 Å.", "The crystal's gap in r²SCAN is 3.57 eV, and the vacancy leaves 1.0 empty states in it, about 1.3 eV above the valence band.", "Many real oxides, nitrides and halides trap a hole on one or two anions beside a cation's vacancy, and a functional without exact exchange tends to spread it. So such a vacancy's empty levels may lie much deeper in the gap, and nothing here shows that it is a shallow acceptor.", "A learned potential (PET-OMat) gave DFT its first guess, and found no other low minimum by pushing the atoms around this vacancy. Four further starting structures for DFT had a new bond between two of the vacancy's anions. One of those gave the lowest form. Also relaxed: the same site from its first guess, 0.61 eV higher (its largest move is O's 0.23 Å); the same site from a starting structure with bonded anions, 1.03 eV higher (its largest move is O's 1.90 Å, its shortest new contact is O–O at 1.32 Å and its highest filled level lies about 0.4 eV above the valence band); the same site from a starting structure with bonded anions, 1.08 eV higher (its largest move is O's 1.19 Å and its shortest new contact is O–O at 1.47 Å); the same site from a starting structure with bonded anions, 1.46 eV higher.", "The remaining notes are on the crystal's structure and ground state.", "The ground state's band edges weren't searched for again with spin–orbit coupling, so its gap with that may be too wide.", "Without spin–orbit coupling, a wide gap in r²SCAN of an oxide of Bi is typically within about 10% of the measured edge of absorption."]}, "run_times": {"this_property": ["Choice of a supercell: 2 s on 16 vCPUs (Intel Xeon).", "The learned potential PET-OMat, relaxations of a supercell with a vacancy (161 atoms, 1 defect position): 5.8 min on 16 vCPUs (AMD EPYC).", "r²SCAN relaxation in a fixed cell, 11 runs (4 k-points): from 99 s (161 atoms, 13 steps) to 34 min (161 atoms, spin-polarised, 9 steps) on 16 vCPUs, summing to 80 min.", "r²SCAN single point, 14 runs: from 28 s (54 atoms, 54 k-points) to 14 min (161 atoms, 18 k-points, spin-polarised) on 16 vCPUs, summing to 40 min.", "r²SCAN single point (54 atoms, 12 k-points): 24 s on 4 vCPUs (AMD EPYC).", "Together these used 33 vCPU-hours.", "Its runs, timed or not, include those on the perfect crystal, but not any shared ones behind its element's energy."]}}